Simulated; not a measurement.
{"formula": "Ba2Pt3AgSb4", "space_group": "P-4m2", "property": "relaxed structure and formation energy", "method": {"name": "r²SCAN+rVV10", "program": "our DFT code"}, "notes": ["A learned potential took the relaxation's first steps, and DFT finished it. No distortion of lower symmetry was looked for, except any that an order of spins or orbitals brings, so the crystal may be unstable against one.", "The values with spin–orbit coupling rest on a further run, with no atom moved. All the others leave it out. In our tests on six compounds, our DFT code and VASP differed by 0.01 eV per atom on average in the coupling's effect on the formation energy.", "The hull is built from a list of measured and predicted phases of these elements, in the same method. Most of those were relaxed by a learned potential and then loosely by DFT, which in a few left the potential's cell as it was.", "In our tests the cohesive energies of 22 transition metals missed by 0.4 eV per atom on average, and a compound carries its elements' errors in proportion.", "The states at the Fermi level are averaged over about 0.1 eV.", "A label such as Pt1 counts that element's sites, in the structure's order.", "The formation energy is relative to bcc Ba, fcc Pt, fcc Ag and rhombohedral Sb.", "Our list of phases has no other structure of this formula, so none was compared."], "values": {"formation_energy_eV_per_atom": -0.832, "energy_above_hull_meV_per_atom": 16, "cohesive_energy_eV_per_atom": 4.55, "band_gap_eV": 0.0, "states_at_fermi_level_per_eV_per_atom": 0.46, "unenhanced_sommerfeld_coefficient_mJ_per_K2_per_mol_of_atoms": 1.09, "density_g_per_cm3": 9.87, "volume_Å3_per_atom": 24.49, "magnetic_order": "none", "formation_energy_with_spin_orbit_eV_per_atom": -0.811, "band_gap_with_spin_orbit_eV": 0.0, "states_at_fermi_level_with_spin_orbit_per_eV_per_atom": 0.45, "dimensions_of_bonding": 3, "is_polar": false, "nearest_neighbours_Å": {"Pt–Sb": 2.69, "Ag–Sb": 2.78, "Ba–Pt": 3.56}, "neighbours": {"Ba": "6 Pt (2 at 3.56 and 4 at 3.69 Å), 2 Ag at 3.56 Å and 8 Sb (4 at 3.59 and 4 at 3.63 Å) [1 more Sb at 4.06 Å]", "Pt1": "4 Sb at 2.78 Å, 4 Ag at 3.38 Å and 4 Ba at 3.56 Å", "Pt2": "5 Sb (1 at 2.69 and 4 at 2.70 Å) and 4 Ba at 3.69 Å", "Ag": "4 Sb at 2.78 Å, 4 Pt at 3.38 Å and 4 Ba at 3.56 Å", "Sb1 and Sb2": "4 Pt at 2.70 Å, 4 Sb at 3.38 Å and 4 Ba at 3.63 Å", "Sb3": "3 Pt (1 at 2.69 and 2 at 2.78 Å), 2 Ag at 2.78 Å and 4 Ba at 3.59 Å [1 more Ba at 4.06 Å]"}, "lowest_mixture_of_other_formulas": [{"formula": "BaPt2Sb2", "space_group": "C2/m", "share_of_atoms": 0.5, "formation_energy_eV_per_atom": -0.894, "structure_is_from": "our own calculations"}, {"formula": "BaPtAgSb2", "space_group": "P4/nmm", "share_of_atoms": 0.5, "formation_energy_eV_per_atom": -0.802, "structure_is_from": "OQMD"}], "energy_above_that_mixture_meV_per_atom": 16}, "structure": {"cell": {"a": 4.777, "c": 10.73}, "sites": [["Ba", "2g", 0, 0.5, 0.2457], ["Pt", "1a", 0, 0, 0], ["Pt", "2g", 0, 0.5, 0.6165], ["Ag", "1b", 0.5, 0.5, 0], ["Sb", "1c", 0.5, 0.5, 0.5], ["Sb", "1d", 0, 0, 0.5], ["Sb", "2g", 0, 0.5, 0.8674]], "relaxed_in": "r²SCAN+rVV10", "before_relaxation": {"source": "a calculated one from the Alexandria database", "space_group": "P-4m2", "cell": {"a": 4.852, "c": 10.791}, "sites": [["Ba", "2g", 0, 0.5, 0.2457], ["Pt", "1a", 0, 0, 0], ["Pt", "2g", 0, 0.5, 0.6166], ["Ag", "1b", 0.5, 0.5, 0], ["Sb", "1c", 0.5, 0.5, 0.5], ["Sb", "1d", 0, 0, 0.5], ["Sb", "2g", 0, 0.5, 0.8681]]}}, "notes_on_the_results": {"notes": ["No lower state came from starting with parallel or opposed spins."], "on_the_method": {"known_error": "On compounds with a large volume per atom in our tests, it missed measured formation enthalpies by 0.06 eV per atom and volumes by 1.7% on average. Its competing phases and elements may have used any of our builds. Put on one zero, their energies agreed within 0.13 meV per atom in nine of ten, but about one magnetic run in fifty ended in another state."}}, "run_times": {"relaxation_and_ground_state": ["The learned potential PET-MAD, first guess at the structure, which DFT may not use (10 atoms): 10 s on 4 vCPUs (AMD EPYC).", "Our DFT code, r²SCAN+rVV10 single point, 8 runs (10 atoms): from 13 s (128 k-points, light settings) to 33 s (128 k-points, spin-polarised, light settings) on 4 vCPUs (AMD EPYC), summing to 3.0 min.", "Our DFT code, r²SCAN+rVV10 single point, 3 runs (20 atoms, 64 k-points, spin-polarised, light settings): 18 to 24 s each on 16 vCPUs (AMD EPYC), summing to 66 s.", "Our DFT code, r²SCAN+rVV10 relaxation (10 atoms, 144 k-points, 5 steps): 12 s on 16 vCPUs (AMD EPYC).", "Our DFT code, r²SCAN+rVV10 single point with band energies (10 atoms, 192 k-points, bands at 93 k-points): 15 s on 16 vCPUs (AMD EPYC).", "Our DFT code, r²SCAN+rVV10 single point with density of states (10 atoms, 72 k-points, 576-point k-mesh for the density of states): 13 s on 16 vCPUs (AMD EPYC).", "Our DFT code, r²SCAN+rVV10+SOC single point with density of states (10 atoms, 72 k-points, 576-point k-mesh for the density of states): 29 s on 16 vCPUs (AMD EPYC).", "Together these used 49 vCPU-minutes."]}}